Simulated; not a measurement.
{"formula": "ZrGeO4", "space_group": "I4_1/a", "property": "point defect", "of": {"defect": "F on O's site"}, "method": {"name": "HSE06 supercell at one k-point, with the atoms held where r²SCAN left them after a search in PBEsol, and corrected for its size", "program": "VASP 6.6.1, with our DFT code for the band gap and the permittivities, and pydefect 0.10.1 for the correction", "known_error": "Twenty donors' levels were 0.13 eV from measured ones on average, but the eight deeper than 0.1 eV were 0.3 off and the worst 1.2."}, "notes": ["Charges from +1 to −1 were calculated, in a supercell of 96 atoms whose images lie 9.7 Å apart. There, at one mean-value k-point, away from Γ, VASP relaxed nine defect structures with PBEsol, and then, with r²SCAN, the best at each charge that the defect held. A relaxation stops, often at its first step in the second functional, once it is predicted to gain under 4 meV more in the first or 8 meV in the second, and that gain is counted. One that runs out of steps may have up to 50 meV left. The size correction (after Kumagai and Oba) uses a static permittivity of 14.5 to 18.4 by axis.", "Only the nearest neighbours are listed, so longer bonds may be left out.", "The remaining notes are on the crystal's structure and ground state.", "The gap in r²SCAN is typically 20 to 30% too narrow, by our tests."], "caution": "Some of these results are doubtful; see the notes after them.", "structure": {"origin_choice": 2, "cell": {"a": 4.872, "c": 10.595}, "sites": [["Zr", "4a", 0, 0.25, 0.125], ["Ge", "4b", 0, 0.25, 0.625], ["O", "16f", 0.172, 0.0166, 0.2935]], "relaxed_in": "r²SCAN", "starting_structure": "a measured one from the Crystallography Open Database"}, "values": {"host_band_gap_eV": 5.78, "stable_charges": [1, -1], "transition_levels": [{"charges": "+1/-1", "above_valence_band_eV": 4.66, "below_conduction_band_eV": 1.12}]}, "ground_state": {"method": "r²SCAN", "program": "our DFT code", "energy_above_hull_meV_per_atom": 0, "magnetic_order": "none"}, "notes_on_the_results": {"notes": ["VASP then ran HSE06 on three of the defect's structures and on the perfect cell, with the atoms held. Those are the states that were stable in r²SCAN or might become so, and the hybrid hasn't tested any other charge. The valence-band top is the perfect cell's highest level, moved by r²SCAN's step from its k-point to the true top, and the gap of 5.8 eV is HSE06's by our DFT code.", "As the Fermi level rises through the gap, the defect's charge goes from +1 to −1. (+1/−1) lies 4.66 eV above the valence-band top and 1.12 eV below the conduction-band bottom. It takes more than one electron at once (negative U), and there the charge 0 lies 0.25 eV higher.", "Counting from the valence-band top, the study from r²SCAN's energies, in the same gap, has (+1/−1) at 4.66 eV.", "At a charge of +1, it has 1 Ge at 1.99 Å and 2 Zr at 2.26 to 2.48 Å, where O had 1 Ge at 1.77 Å and 2 Zr at 2.14 to 2.28 Å. At a charge of −1, it has 2 Zr at 2.06 to 2.13 Å, 1 Ge at 2.27 Å and 2 O at 2.27 to 2.50 Å, where O had 1 Ge at 1.77 Å, 2 Zr at 2.14 to 2.28 Å and 1 O at 2.60 Å, and lies 0.4 Å off the site.", "HSE06 often makes so wide a gap too narrow, by a few tenths of an eV or, in the widest, by over 2 eV, so levels may lie further from one edge or both than is given, and one just inside the true gap may be missed."]}, "run_times": {"this_property": ["Our DFT code, r²SCAN single point (12 atoms, 75 k-points): 4 s on 4 vCPUs (Intel Xeon).", "Our DFT code, HSE06 single point with band energies (12 atoms, 4×4×4 k-mesh, bands at 4 k-points): 38 s on 16 vCPUs (AMD EPYC).", "Our DFT code, r²SCAN single point with band energies (12 atoms, 147 k-points, bands at 4 k-points): 8 s on 4 vCPUs (AMD EPYC).", "Our DFT code, r²SCAN DFPT Γ-point phonons, permittivity and Born charges with their ground state (12 atoms, 75 k-points, further k-points of its own for the field's response): 14 s on 16 vCPUs (AMD EPYC).", "pydefect, finite-size charge corrections, 10 runs: 2 to 3 s each on 4 vCPUs (AMD EPYC), summing to 23 s.", "Its runs, timed or not, include those on the perfect crystal, and the semilocal search for the defect's structures."]}}